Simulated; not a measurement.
{"material": "Pt₅Ga₃ on c-BN(001)", "family": "contacts to nitride semiconductors", "design": {"semiconductor": "c-BN", "face": "(001)", "contact": "Pt5Ga3"}, "name": "Pt₅Ga₃ on c-BN(001)", "semiconductor": "c-BN", "semiconductor_face": "(001)", "contact": "Pt5Ga3", "contact_structure": "relaxed from COD 1523253", "contact_space_group": "Cmmm", "spin": "none, so any magnetic order is left out", "terminating_element": null, "segregated_element": null, "method": "Periodic cells of alternating semiconductor and contact, each with two interfaces and its own orientation of the contact, which takes the strain. The learned potential PET-MAD chose each cell's endings and arrangement. Our DFT code then relaxed all but the semiconductor's middle in r²SCAN (PAW, 480 eV). A barrier joins r²SCAN's Fermi level to the bulk's HSE06 band edges through the electrostatic potential in that middle, with spin–orbit coupling in the valence edge. It and the interface energy are means of the cell's two interfaces. The interface energy is against the bulk semiconductor and the strained contact, whose strain energy is the learned potential's, at the chemical potentials given, which are in the middle of any range that is left free, and against the pure element for any added atoms. That with no reservoir has each cell at the potentials that favour it least, of those that the two crystals allow. A relaxation has settled once its forces are under 0.12 eV/Å and the next step promises under 0.03 eV, or once they are under 0.35 eV/Å and two steps have gained under 0.03 eV.", "check_against_measurements": {"summary": "This method failed its comparison with measurements on such contacts. Against published electron barriers of 13 contacts on GaN and AlN, it was 1.16 eV off (root mean square), though studies of n-type and p-type layers differ by more than that among themselves. Within one study, the difference between two contacts was 1.00 eV off, which is worse than the 0.42 eV of predicting none. AlGaN₂, BN, most compounds and interface energies are unchecked. That comparison came before the search was made to favour stoichiometric faces, and a rerun of most of its cases was still worse than predicting none. The calculated gaps of GaN and AlN are 3.15 and 5.61 eV, against a measured 3.43 (Liu et al., MRS Proceedings) and 6.02 (Physical Review B 82, 075208, 2010). So these values are this method's, and aren't known to be a real contact's.", "properties": {}}, "notes": ["with one cell, the barrier is that of the arrangement found, and another search could give a different one", "every interface is clean and at 0 K; the search lets the outer 3 to 4 Å of each crystal mix, which for a reactive metal can take up most or all of the contact, as that may be only 11 Å thick", "the search is short and can miss the lowest arrangement, and the barriers have no image lowering or band bending", "the k-mesh is shifted to leave out the zone's centre, so states at a band's very edge aren't sampled; a negative barrier means that the Fermi level lies in the band, and its size is rough", "VASP supplied the band edges' small steps from the k-mesh to the true extrema, and the spin–orbit shift", "in choosing the cells, any more or less N than a stoichiometric face has was priced at whichever end of the semiconductor's range of chemical potentials favours it least"], "electron_barrier_eV": 3.21, "hole_barrier_eV": 2.57, "hse06_band_gap_eV": 5.78, "interface_energy_J_per_m2": 3.78, "interface_energy_with_no_reservoir_J_per_m2": 4.34, "values_are": "means over the cells", "cells_without_a_result": 0, "barrier_standard_error_eV": 0.27, "barrier_standard_error_is": "from the 0.27 eV by which such a contact's cells usually scatter", "chemical_potentials_against_the_elements_eV": {"B": -1.32, "N": -1.32, "Pt": -0.47, "Ga": -0.78}, "cells": [{"contact_face": "(110)", "contact_strains_percent": [-3.2, -6.9], "area_angstrom2": 39.2, "formula": "B54Ga12N53Pt23", "electron_barrier_eV": 3.21, "hole_barrier_eV": 2.57, "interface_energy_J_per_m2": 3.78, "rough_electron_barriers_at_the_semiconductors_upper_and_lower_faces_from_the_field_in_its_middle_eV": [3.41, 3.01], "k_mesh": [6, 4, 1], "largest_force_eV_per_angstrom": 0.332, "relaxation_settled": true, "thickest_mixed_layer_angstrom": 0.0, "contact_atoms": 35, "contact_atoms_over_3.6_angstrom_from_the_semiconductors": 22, "structure_from_the_learned_potential": {"lattice_angstrom": [[5.11, 0.0, 0.0], [0.0, 7.665, 0.0], [-0.388, 2.92, 30.0]], "species": ["Ga", "Ga", "Pt", "Pt", "Pt", "Ga", "Pt", "Ga", "Pt", "Pt", "Pt", "Pt", "N", "N", "B", "B", "B", "B", "B", "B", "N", "N", "N", "N", "N", "N", "B", "B", "B", "B", "B", "B", "N", "N", "N", "N", "N", "N", "B", "B", "B", "B", "B", "B", "N", "N", "N", "N", "N", "N", "B", "B", "B", "B", "B", "B", "N", "N", "N", "N", "N", "N", "B", "B", "B", "B", "B", "B", "N", "N", "N", "N", "N", "N", "B", "B", "B", "B", "B", "B", "N", "N", "N", "N", "N", "N", "B", "B", "B", "B", "B", "B", "N", "N", "N", "N", "N", "N", "B", "B", "B", "B", "B", "B", "N", "N", "N", "N", "N", "N", "B", "B", "B", "B", "B", "B", "N", "N", "N", "Pt", "Pt", "Pt", "Ga", "Ga", "Pt", "Pt", "Pt", "Ga", "Ga", "Pt", "Pt", "Pt", "Ga", "Ga", "Pt", "Pt", "Pt", "Pt", "Ga", "Ga", "Pt", "Pt"], "cartesian_positions_angstrom": [[1.756, 3.928, -12.046], [1.802, 0.527, -11.826], [4.339, 0.588, -11.728], [4.298, 3.786, -11.788], [2.641, 6.016, -11.114], [0.053, 6.0, -10.737], [1.104, 2.285, -10.147], [3.578, 2.222, -9.941], [1.308, 7.477, -8.954], [3.848, 7.529, -8.934], [3.819, 4.81, -8.774], [1.278, 4.814, -8.753], [1.271, 2.787, -8.098], [3.814, 2.751, -8.08], [5.101, 2.605, -7.275], [2.544, 2.61, -7.266], [5.106, 7.651, -7.246], [2.594, 7.637, -7.228], [-0.018, 5.079, -7.125], [2.563, 5.094, -7.114], [0.0, 1.275, -6.375], [2.552, 1.277, -6.379], [-0.002, 6.382, -6.324], [2.555, 6.383, -6.315], [2.545, 3.841, -6.252], [5.106, 3.838, -6.251], [1.277, 1.275, -5.441], [3.834, 1.284, -5.437], [1.273, 6.387, -5.392], [3.836, 6.389, -5.394], [1.271, 3.834, -5.368], [3.83, 3.829, -5.366], [1.276, 0.003, -4.528], [3.835, 0.004, -4.53], [1.276, 2.543, -4.515], [3.831, 2.542, -4.507], [3.831, 5.12, -4.504], [1.276, 5.116, -4.495], [2.554, -0.001, -3.613], [2.554, 2.554, -3.603], [2.558, 5.112, -3.593], [5.112, -0.001, -3.612], [5.11, 2.554, -3.604], [5.106, 5.113, -3.594], [2.555, 1.278, -2.71], [2.555, 3.832, -2.71], [2.555, 6.387, -2.71], [5.11, 1.278, -2.71], [5.11, 3.832, -2.71], [5.11, 6.387, -2.71], [3.832, 6.387, -1.807], [3.832, 1.278, -1.807], [3.832, 3.832, -1.807], [1.278, 6.387, -1.807], [1.278, 1.278, -1.807], [1.278, 3.832, -1.807], [3.832, 7.665, -0.903], [3.832, 2.555, -0.903], [3.832, 5.11, -0.903], [1.278, 7.665, -0.903], [1.278, 2.555, -0.903], [1.278, 5.11, -0.903], [0.0, 5.11, 0.0], [0.0, 0.0, 0.0], [0.0, 2.555, 0.0], [2.555, 5.11, 0.0], [2.555, 0.0, 0.0], [2.555, 2.555, 0.0], [0.0, 6.387, 0.903], [0.0, 1.278, 0.903], [0.0, 3.832, 0.903], [2.555, 6.387, 0.903], [2.555, 1.278, 0.903], [2.555, 3.832, 0.903], [1.278, 3.832, 1.807], [1.278, 6.387, 1.807], [1.278, 1.278, 1.807], [3.832, 3.832, 1.807], [3.832, 6.387, 1.807], [3.832, 1.278, 1.807], [1.278, 5.11, 2.71], [1.278, 7.665, 2.71], [1.278, 2.555, 2.71], [3.832, 5.11, 2.71], [3.832, 7.665, 2.71], [3.832, 2.555, 2.71], [2.563, 2.555, 3.612], [2.553, 5.101, 3.605], [2.554, 0.004, 3.604], [-0.007, 2.549, 3.613], [0.003, 5.11, 3.607], [0.003, -0.004, 3.612], [2.555, 6.389, 4.508], [2.553, 3.828, 4.509], [5.112, 3.834, 4.52], [2.553, 1.274, 4.521], [5.108, 1.273, 4.521], [5.11, 6.38, 4.521], [1.293, 3.831, 5.397], [1.285, 6.39, 5.406], [1.274, 1.272, 5.406], [3.818, 3.836, 5.401], [3.826, 6.375, 5.408], [3.836, 1.271, 5.414], [1.297, 5.11, 6.281], [3.831, 2.578, 6.312], [1.286, 2.525, 6.32], [3.827, 7.628, 6.317], [1.279, 0.024, 6.327], [3.806, 5.108, 6.347], [0.006, 2.655, 7.185], [-0.002, 7.558, 7.205], [2.523, 5.108, 7.208], [2.558, 0.045, 7.222], [2.566, 2.511, 7.234], [0.02, 5.104, 7.231], [0.142, 3.846, 8.025], [2.78, 1.267, 8.036], [0.131, 6.356, 8.047], [4.683, 1.264, 8.873], [2.106, 3.84, 8.922], [2.093, 6.434, 8.937], [4.372, 3.723, 9.738], [4.355, 6.43, 9.778], [1.928, 1.341, 9.869], [0.83, 4.944, 11.224], [5.0, 2.07, 11.553], [1.972, 7.17, 11.627], [2.452, 3.117, 11.786], [4.484, 7.096, 12.175], [2.829, 1.231, 13.357], [2.794, 5.17, 13.309], [0.387, 1.199, 13.876], [0.315, 5.16, 13.71], [4.266, 3.208, 14.741], [4.238, 7.0, 15.044], [1.713, 3.174, 15.012], [1.699, 7.099, 15.264], [2.957, 1.39, 16.331], [3.0, 5.012, 16.234], [0.292, 1.406, 16.756], [0.42, 5.031, 16.573]]}, "structure_relaxed_in_r2scan": {"lattice_angstrom": [[5.11, 0.0, 0.0], [0.0, 7.665, 0.0], [-0.335, 2.866, 30.12]], "species": ["Ga", "Ga", "Pt", "Pt", "Pt", "Ga", "Pt", "Ga", "Pt", "Pt", "Pt", "Pt", "N", "N", "B", "B", "B", "B", "B", "B", "N", "N", "N", "N", "N", "N", "B", "B", "B", "B", "B", "B", "N", "N", "N", "N", "N", "N", "B", "B", "B", "B", "B", "B", "N", "N", "N", "N", "N", "N", "B", "B", "B", "B", "B", "B", "N", "N", "N", "N", "N", "N", "B", "B", "B", "B", "B", "B", "N", "N", "N", "N", "N", "N", "B", "B", "B", "B", "B", "B", "N", "N", "N", "N", "N", "N", "B", "B", "B", "B", "B", "B", "N", "N", "N", "N", "N", "N", "B", "B", "B", "B", "B", "B", "N", "N", "N", "N", "N", "N", "B", "B", "B", "B", "B", "B", "N", "N", "N", "Pt", "Pt", "Pt", "Ga", "Ga", "Pt", "Pt", "Pt", "Ga", "Ga", "Pt", "Pt", "Pt", "Ga", "Ga", "Pt", "Pt", "Pt", "Pt", "Ga", "Ga", "Pt", "Pt"], "cartesian_positions_angstrom": [[1.782, 4.019, -12.095], [1.748, 0.554, -11.947], [4.263, 0.614, -11.835], [4.294, 3.862, -11.674], [2.604, 6.094, -11.102], [0.026, 6.08, -10.766], [1.152, 2.342, -10.188], [3.637, 2.165, -9.957], [1.314, 7.505, -8.935], [3.848, 7.495, -8.934], [3.82, 4.796, -8.813], [1.282, 4.829, -8.784], [1.269, 2.746, -8.145], [3.817, 2.74, -8.103], [5.102, 2.602, -7.293], [2.546, 2.606, -7.285], [5.107, 7.657, -7.252], [2.585, 7.647, -7.232], [-0.008, 5.086, -7.153], [2.574, 5.095, -7.143], [0.0, 1.278, -6.38], [2.554, 1.275, -6.376], [0.0, 6.384, -6.325], [2.558, 6.385, -6.315], [2.548, 3.843, -6.272], [5.11, 3.839, -6.277], [1.277, 1.281, -5.46], [3.833, 1.282, -5.456], [1.276, 6.379, -5.406], [3.834, 6.386, -5.402], [1.274, 3.834, -5.386], [3.833, 3.833, -5.387], [1.276, 0.004, -4.533], [3.834, 0.005, -4.531], [1.276, 2.543, -4.516], [3.832, 2.547, -4.52], [3.834, 5.118, -4.495], [1.275, 5.115, -4.496], [2.556, 0.004, -3.618], [2.556, 2.547, -3.614], [2.552, 5.114, -3.606], [5.108, 0.004, -3.618], [5.107, 2.548, -3.614], [5.112, 5.113, -3.603], [2.555, 1.278, -2.71], [2.555, 3.832, -2.71], [2.555, 6.387, -2.71], [5.11, 1.278, -2.71], [5.11, 3.832, -2.71], [5.11, 6.387, -2.71], [3.832, 6.387, -1.807], [3.832, 1.278, -1.807], [3.832, 3.832, -1.807], [1.278, 6.387, -1.807], [1.278, 1.278, -1.807], [1.278, 3.832, -1.807], [3.832, 7.665, -0.903], [3.832, 2.555, -0.903], [3.832, 5.11, -0.903], [1.278, 7.665, -0.903], [1.278, 2.555, -0.903], [1.278, 5.11, -0.903], [0.0, 5.11, 0.0], [0.0, 0.0, 0.0], [0.0, 2.555, 0.0], [2.555, 5.11, 0.0], [2.555, 0.0, 0.0], [2.555, 2.555, 0.0], [0.0, 6.387, 0.903], [0.0, 1.278, 0.903], [0.0, 3.832, 0.903], [2.555, 6.387, 0.903], [2.555, 1.278, 0.903], [2.555, 3.832, 0.903], [1.278, 3.832, 1.807], [1.278, 6.387, 1.807], [1.278, 1.278, 1.807], [3.832, 3.832, 1.807], [3.832, 6.387, 1.807], [3.832, 1.278, 1.807], [1.278, 5.11, 2.71], [1.278, 7.665, 2.71], [1.278, 2.555, 2.71], [3.832, 5.11, 2.71], [3.832, 7.665, 2.71], [3.832, 2.555, 2.71], [2.556, 2.558, 3.615], [2.553, 5.113, 3.618], [2.56, -0.004, 3.616], [-0.001, 2.559, 3.623], [0.002, 5.106, 3.618], [-0.005, -0.001, 3.618], [2.551, 6.391, 4.512], [2.556, 3.829, 4.516], [5.108, 3.838, 4.527], [2.564, 1.279, 4.512], [5.11, 1.277, 4.518], [5.105, 6.382, 4.519], [1.283, 3.833, 5.414], [1.284, 6.387, 5.409], [1.281, 1.279, 5.412], [3.824, 3.846, 5.426], [3.815, 6.38, 5.42], [3.837, 1.267, 5.422], [1.297, 5.114, 6.288], [3.83, 2.574, 6.315], [1.284, 2.526, 6.325], [3.826, 7.636, 6.325], [1.282, 0.024, 6.323], [3.807, 5.115, 6.363], [0.004, 2.648, 7.209], [0.0, 7.578, 7.22], [2.518, 5.108, 7.228], [2.558, 0.057, 7.219], [2.562, 2.512, 7.223], [0.031, 5.116, 7.248], [0.14, 3.853, 8.042], [2.762, 1.279, 8.072], [0.125, 6.376, 8.062], [4.688, 1.272, 8.877], [2.109, 3.834, 8.935], [2.114, 6.453, 8.948], [4.362, 3.747, 9.742], [4.366, 6.413, 9.79], [1.91, 1.354, 9.922], [0.829, 4.936, 11.243], [5.002, 2.148, 11.604], [1.979, 7.17, 11.717], [2.511, 3.144, 11.82], [4.492, 7.141, 12.16], [2.864, 1.26, 13.416], [2.775, 5.18, 13.33], [0.43, 1.238, 13.904], [0.296, 5.133, 13.704], [4.331, 3.236, 14.887], [4.331, 7.011, 15.035], [1.765, 3.181, 15.144], [1.784, 7.117, 15.356], [3.006, 1.399, 16.399], [3.014, 5.073, 16.252], [0.323, 1.366, 16.865], [0.396, 5.099, 16.719]]}}], "notes_on_the_results": {"notes": ["the search could add or remove atoms at the chemical potentials given, as if from a reservoir, and the interface energy includes what that gained; had the two crystals been their only source, with pure elements left over, the same cells would give 4.34 J/m², or less if those elements reacted in turn"]}, "run_times": ["structure search with the learned potential PET-MAD (142 atoms): 1,348 s on 16 vCPUs (AMD EPYC).", "r²SCAN relaxation in our DFT code (142 atoms): 327 s on 16 vCPUs (Intel Xeon).", "r²SCAN single point in our DFT code (142 atoms): 408 s on 16 vCPUs (Intel Xeon)."]}